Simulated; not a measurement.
{"formula": "CsKRhCl6", "space_group": "P312", "property": "magnetic ground state among collinear orders", "method": {"name": "r²SCAN+rVV10", "program": "dft", "known_error": "On insulators without a U in our tests, it told rightly whether a magnet has a net moment or is an antiferromagnet in 124 of 135, missed measured ordered moments by 0.4 μB on average, and gave an order to 9 of 22 that really have none. Its competing phases and elements may have used any of our builds. Put on one zero, their energies agreed within 0.13 meV per atom in nine of ten, but about one magnetic run in fifty ended in another state."}, "notes": ["The moments are spins alone, and a site's is that within a sphere whose radius is about 0.4 of its atom's shortest bond. That holds only a third to three quarters of a 4d or 5d ion's spin.", "Without a U, the gap in r²SCAN+rVV10 of a compound with moments on an open d shell can be several times too narrow."], "caution": "Some of these results are doubtful; see the notes after them.", "structure": {"cell": {"a": 7.4, "c": 6.505}, "sites": [["Cs", "1a", 0, 0, 0], ["K", "1d", "1/3", "2/3", 0.5], ["Rh", "1f", "2/3", "1/3", 0.5], ["Cl", "6l", 0.4121, 0.0754, 0.7068]], "relaxed_in": "r²SCAN+rVV10", "starting_structure": "a calculated one from the Alexandria database"}, "values": {"magnetic_order": "antiferromagnetic", "kind_of_order_is_decided_in_this_method": true, "net_moment_μB_per_formula_unit": 0.0, "site_moments_μB": {"Rh": [0.59, -0.59], "Cl": [0.03, -0.03]}, "list_of_orders": [{"order": "the ground state's order (spins opposed in all of the Rh–Rh pairs at 6.50 Å and 2/3 at 7.40 Å)", "energy_meV_per_magnetic_atom": -5.4}, {"order": "spins opposed in all of the Rh–Rh pairs at 6.50 Å and none at 7.40 Å", "energy_meV_per_magnetic_atom": -5.3}, {"order": "spins opposed in none of the Rh–Rh pairs at 6.50 Å and 2/3 at 7.40 Å", "energy_meV_per_magnetic_atom": -0.1}, {"order": "parallel spins", "energy_meV_per_magnetic_atom": 0}]}, "ground_state": {"method": "r²SCAN+rVV10", "program": "dft", "energy_above_hull_meV_per_atom": 130}, "notes_on_the_results": {"notes": ["By their coarse meshes of k-points, the list's energies can be several meV off.", "Spins are opposed in all of the Rh–Rh pairs at 6.50 Å and in 2/3 at 7.40 Å. The spins form alternating (101) layers, 4.6 Å apart. With its spins parallel, the net moment is 1.00 μB per formula unit, which counts the spin outside the spheres too.", "This is the lowest state found from five collinear starts. The list's distances and energies, per Rh, are from rougher runs with fewer k-points, on the structure relaxed from parallel spins. With the full k-points, and relaxed only where that promised a gain, this state lies 5.4 meV per Rh below parallel spins. Relaxing this order promised next to no gain, so its structure is the one to which the parallel start relaxed. The list leaves out the state without moments, which lies at +152. In the list, the state at 0 is a metal.", "The ground state leaves out spin–orbit coupling, which is strong on Rh, and can change or remove the moments, and with them the order and any gap."]}}